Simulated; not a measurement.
{"formula": "CaLa3Ir", "space_group": "P2_1", "property": "Mössbauer parameters", "of": {"nucleus": "193Ir"}, "method": {"name": "r²SCAN", "program": "dft", "known_error": "These runs use the DFT code's usual PAW data, as the ground state did."}, "notes": ["The hyperfine field rests on the calculated magnetic order, leaves out its orbital and dipolar parts, which can be as large, and isn't given as a value. It has hardly been tested at this nucleus, and may be several times off.", "Spin–orbit coupling is left out, which can move the gradients at and beside Ir. In our tests it moved some heavy elements' by next to nothing, and Bi's in Bi₂Se₃ by over half.", "The gradients are those of the magnetic state, whose order, uneven filling of the orbitals or slight distortion can give a site a gradient or an asymmetry that the structure's symmetry forbids."], "caution": "The crystal's structure or ground state is in some doubt; see the notes after the results.", "values": {"sites": {"Ir": {"isomer_shift_mm_per_s": 3.0, "quadrupole_splitting_mm_per_s": 4.26, "Vzz_1e21_V_per_m2": 25.4, "asymmetry": 0.73, "Vzz_axis": "at 18° to its shortest bond (to La)", "contact_hyperfine_field_T": null}}}, "structure": {"cell": {"a": 6.366, "b": 7.312, "c": 7.561, "beta": 98.06}, "sites": [["Ca", "2a", 0.0188, 0, 0.1005], ["La", "2a", 0.0773, 0.4615, 0.4144], ["La", "2a", 0.4565, 0.7493, 0.7376], ["La", "2a", 0.478, 0.2485, 0.7493], ["Ir", "2a", 0.3105, 0.0268, 0.4571]], "relaxed_in": "r²SCAN", "starting_structure": "a calculated one from the Alexandria database"}, "ground_state": {"method": "r²SCAN", "program": "dft", "energy_above_hull_meV_per_atom": 40, "magnetic_order": "antiferromagnetic"}, "notes_on_the_results": {"notes": ["The parameters are for atoms at rest. Velocities are for the γ ray of 73 keV. The splitting has the sign of eQVzz, for the ground level's tabulated quadrupole moment Q of +751 mb (Stone, IAEA, INDC(NDS)-0833, 2021).", "At Ir the calculation gives a contact hyperfine field of size 14.6 T.", "The isomer shift is against Ir metal, from the density at the nucleus by a straight line that is fitted to the measured shifts of 7 sites. So few sites make the known error itself unsure, and five of them are complex ions, which we calculated in salts of our own choice.", "The remaining notes are on the crystal's structure and ground state.", "Only some starts reach its moments, and DFT often gives such a metal moments that the real one lacks, so this one's may not be real."]}, "run_times": {"this_property": ["r²SCAN single point with electric field gradients (10 atoms, 1,152 k-points, spin-polarised): 18 min on 60 vCPUs (Intel Xeon).", "r²SCAN single point with electric field gradients on a coarser k-mesh as a check (10 atoms, 504 k-points, spin-polarised): 17 min on 16 vCPUs (Intel Xeon).", "Together these used 22 vCPU-hours."]}}